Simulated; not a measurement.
{"subject": "A step of wet etching: the Si–N bond of SiH(OH)₂–NHSiH₃, attacked in water by HO₂⁻, keeping its O–O bond, with 3 further water molecules", "context": "The cluster is a free molecule that stands for one site of silicon nitride, with no lattice to hold it. The etchant is met in the SC-1 clean. Clusters and etchants are crossed systematically, so this needn't be a workable etch, and one step's rate isn't a film's etch rate.", "cluster_smiles": "O[SiH:1](O)[NH:2][SiH3]", "etchant_smiles": "[O-:3]O", "numbered_atoms": "1 is the centre, 2 leaves it, and 3 or an atom like it attacks. Protons on N, O, S and halogens are free to move, so the names are of the starting forms.", "total_charge": -1, "method": {"search": "A learned potential (OrbMol-v2), with a correction for the solvent that we fitted to DFT, searched at random for the complexes, intermediates and saddles, with protons passing directly or by way of the other molecules. It kept only paths on which the named etchant breaks the named bond, though a water may bind the centre too, and which leave the cluster's other bonds whole. So an attack by another of the molecules, on another bond or on a capping group may be faster. Most of that search ran on a quicker network that we taught to copy the potential, which then refined the lowest. All structures are closed shells, so no path by way of radicals, or of the solid's own electrons and holes, was searched.", "structures_and_vibrations": "B3LYP-D4 in PySCF, in a C-PCM continuum of water with SMD's radii (but at least 2 Å for metals), then converged the lowest candidates, followed each saddle downhill to both its ends by relaxations in short steps, and gave the vibrations, by differences of its forces. Its basis is def2-SVP on H to F, and def2-TZVP on heavier atoms without the main groups' f functions, with diffuse functions on N, chalcogens and halogens. Every structure, vibration and energy here is from DFT or beyond. ", "energies": "Final energies are single points by PySCF, in the def2-TZVPD basis with density fitting, in SMD's continuum of water at 25 °C, with SMD18's radii for Br and I and at least 2 Å for each metal. Elements past Kr have def2's scalar-relativistic core potentials, and there is no other relativity, no spin–orbit coupling and no counterpoise correction. The second continuum is C-PCM, with 1.2 times the van der Waals radii (1.32 Å for H, and at least 2.4 Å for metals) and no surface tensions. The values in a vacuum are on the same structures. There most ions with two or more negative charges don't bind their last electrons, which only the basis holds in. CCSD(T) is a composite estimate of its basis limit in a vacuum, with ωB97M-V's solvation energy added: Hartree–Fock in quadruple zeta, MP2's correlation extrapolated from triple and quadruple zeta (both by PySCF), and Psi4's DLPNO-CCSD(T) less its local MP2 in triple zeta, with its normal cut-offs, but for a tight one on pairs and looser ones on triples. The bases are jun-cc-pV(n+d)Z for H, B to F and Al to Cl, cc-pwCVnZ for the d block, and aug-cc-pwCVnZ less its highest diffuse shell for the heavier p block, with core potentials from Cu on. The d block's outer cores and the heavier p block's d shells are correlated, and other cores are frozen. On 14 small reactions of ours, the local approximation was 0.014 eV (0.6% of their mean size) from canonical CCSD(T) on average, and at most 0.04 eV (3%), and bound every complex a little too weakly.", "charges_and_bond_orders": "Charges, Wiberg's bond orders (both in intrinsic atomic orbitals) and frontier levels are ωB97M-V's in SMD. Atoms are numbered by their lines in that point's own structure, and angles are in degrees.", "free_energies": "A free energy adds to each method's energy the zero-point and thermal terms of a rigid rotor and harmonic oscillator, with Grimme's free-rotor entropy for soft modes, at 1 mol/L. Each state is the lowest arrangement that was found for it, with no symmetry number or entropy of conformers, so values are for one bond. Changes of conformer and of hydrogen bonds, the moves of protons away from an intermediate's centre or within the reactants' and products' complexes, and a metal's uptake of water are all taken to be fast.", "barriers_and_rates": "The barrier is the largest rise in free energy along the path, from the separate reactants, their complex, or any intermediate that is reached before that rise's top. B3LYP-D4, with estimated thermal terms, judges which minima off the path are so reached. But where such a minimum seemed deep enough to raise the barrier, and its way in lay within about 30 kJ/mol of that top, ωB97M-V at 25 °C settles it for all methods. Every method's barrier is along the path that is lowest by ωB97M-V, which needn't be its own lowest. Rates are Eyring's, with no tunnelling or recrossing. The continuum is that of pure water at 25 °C at every temperature, which is a rough stand-in for a hot or concentrated bath, and its own entropy is counted in the energy. Bringing molecules together costs a gas's entropy here, so a barrier from the separate reactants probably grows too fast with temperature, by roughly 15 kJ/mol in 100 K, and these rates give no reliable activation energy."}, "known_errors": "These calculations missed their check against measurements, in every method. On 31 measured rates of molecules in water, ωB97M-V's barriers are 13 kJ/mol (17%) off on average, which is over a hundredfold in rate. It orders 49 of 53 clearly different pairs of molecules' rates rightly, but its differences are about as far off as the measured ones are large. Against 19 etch rates of Si, Ge and their compounds, each taken as one site's barrier, it's 27 kJ/mol (30%) off, and orders only 16 of 21 clear pairs rightly, so it doesn't predict selectivities. Its 22 activation energies are 30 kJ/mol (51%) too low on average. No molecule tested an oxidation, fluoride's attack on Si, or any bond of Si or Ge but Si–O, and nothing tested HfO₂, ZrO₂, a low-k film or any III–V compound but AlN. For Si–N bonds, ωB97M-V's barriers are 38 kJ/mol (40%) too low on average against six etch rates of silicon nitride, and they wrongly make it faster than silica in dilute HF. In our own tests, three new searches in place of the one, with an earlier and less thorough way of following them up, moved 102 barriers by 4 kJ/mol (6%) on average, 13 of them by over 10, and by at most 26. Converging and vibrating the structures again in a triple-zeta basis on every atom moved 21 smaller cases' barriers by 1.2 kJ/mol (1.4%) on average, and by at most 4. The forces leave out the grid's response. Adding it, on a finer grid, moved 34 structures' free energies by 0.3 kJ/mol on average (0.4% of a typical barrier), and by at most 3.", "separate_reactants": {"about": "The zero of every level is the cluster alone at 1 mol/L, and the etchant together with its waters at 1 mol/L, each in the continuum. The etchant's waters are arranged as in a further search, for forms with fewer hydrogen bonds, whose softer vibrations lower the free energy. ", "cluster": {"centre": "Si2", "centre's_charge": 1.65, "centre's_neighbours": [{"atoms": "Si2–N4", "group": "NH(Si), which leaves", "length_ang": 1.708, "bond_order": 0.79, "charge": -1.21, "hydrogen_bonds_accepted": 0}, {"atoms": "Si2–O1", "group": "OH", "length_ang": 1.649, "bond_order": 0.76, "charge": -0.91, "hydrogen_bonds_accepted": 0, "angle_from_the_leaving_atom": 112}, {"atoms": "Si2–O3", "group": "OH", "length_ang": 1.65, "bond_order": 0.73, "charge": -0.92, "hydrogen_bonds_accepted": 0, "angle_from_the_leaving_atom": 103}, {"atoms": "Si2–H7", "group": "H", "length_ang": 1.475, "bond_order": 0.84, "charge": -0.22, "angle_from_the_leaving_atom": 116}], "highest_filled_eV": -9.888, "lowest_empty_eV": 0.871}, "etchant_with_its_waters": {"molecules": "HO₂⁻ + 3 H₂O", "highest_filled_eV": -8.871, "imaginary_modes_counted_as_real_per_cm": ["54i"]}}, "mechanism": "associative: the centre takes a new group, and the bond breaks afterwards", "lowest_path_found": [{"point": "the reactants' complex", "molecules": "Si₂H₆NO₂⁻ + H₂O₂ + 3 H₂O", "free_energy_at_25_C_kJ_per_mol": {"ωB97M-V": 2.6, "PBE0-D3(BJ)": -3.7, "r²SCAN-D4": -5.9, "LC-ωPBE-D3(BJ)": 4.8, "CCSD(T)": 4.5, "ωB97M-V in C-PCM": -3.3}, "energy_without_thermal_terms_by_ωB97M-V_kJ_per_mol": -71.7, "centre": "Si2", "centre's_charge": 1.59, "centre's_neighbours": [{"atoms": "Si2–N4", "group": "NH(Si), which leaves", "length_ang": 1.733, "bond_order": 0.73, "charge": -1.21, "hydrogen_bonds_accepted": 0}, {"atoms": "Si2–O1", "group": "O", "length_ang": 1.607, "bond_order": 0.9, "charge": -1.03, "hydrogen_bonds_accepted": 3, "angle_from_the_leaving_atom": 114}, {"atoms": "Si2–O3", "group": "OH", "length_ang": 1.666, "bond_order": 0.71, "charge": -0.94, "hydrogen_bonds_accepted": 0, "angle_from_the_leaving_atom": 104}, {"atoms": "Si2–H12", "group": "H", "length_ang": 1.488, "bond_order": 0.82, "charge": -0.24, "angle_from_the_leaving_atom": 109}]}, {"point": "saddle 1", "what": "Between the two ends of its descents, Si2–O6 forms.", "unstable_mode_per_cm": "45i", "that_mode_mostly_changes": ["Si2–O6"], "free_energy_at_25_C_kJ_per_mol": {"ωB97M-V": 30.7, "PBE0-D3(BJ)": 36.1, "r²SCAN-D4": 28.9, "LC-ωPBE-D3(BJ)": 39.4, "CCSD(T)": 34.2, "ωB97M-V in C-PCM": 26.7}, "energy_without_thermal_terms_by_ωB97M-V_kJ_per_mol": -49.6, "centre": "Si2", "centre's_charge": 1.61, "centre's_neighbours": [{"atoms": "Si2–N4", "group": "NH(Si), which leaves", "length_ang": 1.719, "bond_order": 0.78, "charge": -1.19, "hydrogen_bonds_accepted": 0}, {"atoms": "Si2–O1", "group": "OH", "length_ang": 1.661, "bond_order": 0.71, "charge": -0.91, "hydrogen_bonds_accepted": 1, "angle_from_the_leaving_atom": 117}, {"atoms": "Si2–O3", "group": "OH", "length_ang": 1.683, "bond_order": 0.68, "charge": -0.94, "hydrogen_bonds_accepted": 0, "angle_from_the_leaving_atom": 105}, {"atoms": "Si2–O6", "group": "O(O)", "length_ang": 2.469, "bond_order": 0.15, "charge": -0.53, "hydrogen_bonds_accepted": 2, "angle_from_the_leaving_atom": 79}, {"atoms": "Si2–H12", "group": "H", "length_ang": 1.474, "bond_order": 0.81, "charge": -0.24, "angle_from_the_leaving_atom": 115}]}, {"point": "intermediate 1", "what": "an adduct", "molecules": "Si₂H₈NO₄⁻ + 3 H₂O", "free_energy_at_25_C_kJ_per_mol": {"ωB97M-V": 19.8, "PBE0-D3(BJ)": 24.7, "r²SCAN-D4": 17.2, "LC-ωPBE-D3(BJ)": 26.9, "CCSD(T)": 21.6, "ωB97M-V in C-PCM": 17.7}, "energy_without_thermal_terms_by_ωB97M-V_kJ_per_mol": -66.4, "centre": "Si2", "centre's_charge": 1.57, "centre's_neighbours": [{"atoms": "Si2–N4", "group": "NH(Si), which leaves", "length_ang": 1.762, "bond_order": 0.7, "charge": -1.17, "hydrogen_bonds_accepted": 1}, {"atoms": "Si2–O1", "group": "OH", "length_ang": 1.765, "bond_order": 0.53, "charge": -0.91, "hydrogen_bonds_accepted": 1, "angle_from_the_leaving_atom": 89}, {"atoms": "Si2–O3", "group": "OH", "length_ang": 1.69, "bond_order": 0.7, "charge": -0.92, "hydrogen_bonds_accepted": 0, "angle_from_the_leaving_atom": 119}, {"atoms": "Si2–O6", "group": "O(O)", "length_ang": 1.852, "bond_order": 0.48, "charge": -0.55, "hydrogen_bonds_accepted": 1, "angle_from_the_leaving_atom": 92}, {"atoms": "Si2–H12", "group": "H", "length_ang": 1.495, "bond_order": 0.78, "charge": -0.26, "angle_from_the_leaving_atom": 122}]}, {"point": "saddle 2", "what": "Between the two ends of its descents, H18 moves from O7 to N4.", "unstable_mode_per_cm": "983i", "that_mode_mostly_changes": ["N4–H18", "O7–H18"], "free_energy_at_25_C_kJ_per_mol": {"ωB97M-V": 38.7, "PBE0-D3(BJ)": 31.1, "r²SCAN-D4": 21.9, "LC-ωPBE-D3(BJ)": 39.3, "CCSD(T)": 39.7, "ωB97M-V in C-PCM": 36.3}, "energy_without_thermal_terms_by_ωB97M-V_kJ_per_mol": -36.6, "centre": "Si2", "centre's_charge": 1.57, "centre's_neighbours": [{"atoms": "Si2–N4", "group": "NH(Si), which leaves", "length_ang": 1.898, "bond_order": 0.5, "charge": -1.07, "hydrogen_bonds_accepted": 1}, {"atoms": "Si2–O1", "group": "OH", "length_ang": 1.707, "bond_order": 0.65, "charge": -0.9, "hydrogen_bonds_accepted": 1, "angle_from_the_leaving_atom": 89}, {"atoms": "Si2–O3", "group": "OH", "length_ang": 1.692, "bond_order": 0.67, "charge": -0.92, "hydrogen_bonds_accepted": 0, "angle_from_the_leaving_atom": 90}, {"atoms": "Si2–O6", "group": "O(O)", "length_ang": 1.739, "bond_order": 0.65, "charge": -0.59, "hydrogen_bonds_accepted": 0, "angle_from_the_leaving_atom": 89}, {"atoms": "Si2–H12", "group": "H", "length_ang": 1.525, "bond_order": 0.76, "charge": -0.28, "angle_from_the_leaving_atom": 173}], "other_changing_bonds": [{"atoms": "N4–H18", "length_ang": 1.282, "bond_order": 0.42}, {"atoms": "O7–H18", "length_ang": 1.213, "bond_order": 0.42}]}, {"point": "intermediate 2", "what": "an adduct", "molecules": "Si₂H₈NO₄⁻ + 3 H₂O", "free_energy_at_25_C_kJ_per_mol": {"ωB97M-V": 25.7, "PBE0-D3(BJ)": 26.0, "r²SCAN-D4": 13.5, "LC-ωPBE-D3(BJ)": 30.8, "CCSD(T)": 30.4, "ωB97M-V in C-PCM": 22.8}, "energy_without_thermal_terms_by_ωB97M-V_kJ_per_mol": -54.0, "centre": "Si2", "centre's_charge": 1.6, "centre's_neighbours": [{"atoms": "Si2–N4", "group": "NH₂(Si), which leaves", "length_ang": 2.147, "bond_order": 0.31, "charge": -0.95, "hydrogen_bonds_accepted": 0}, {"atoms": "Si2–O1", "group": "OH", "length_ang": 1.666, "bond_order": 0.72, "charge": -0.94, "hydrogen_bonds_accepted": 0, "angle_from_the_leaving_atom": 84}, {"atoms": "Si2–O3", "group": "OH", "length_ang": 1.667, "bond_order": 0.71, "charge": -0.93, "hydrogen_bonds_accepted": 0, "angle_from_the_leaving_atom": 83}, {"atoms": "Si2–O6", "group": "O(O)", "length_ang": 1.735, "bond_order": 0.63, "charge": -0.63, "hydrogen_bonds_accepted": 0, "angle_from_the_leaving_atom": 171}, {"atoms": "Si2–H12", "group": "H", "length_ang": 1.483, "bond_order": 0.79, "charge": -0.25, "angle_from_the_leaving_atom": 83}]}, {"point": "saddle 3", "what": "Between the two ends of its descents, Si2–N4 breaks.", "unstable_mode_per_cm": "123i", "that_mode_mostly_changes": ["Si2–N4"], "free_energy_at_25_C_kJ_per_mol": {"ωB97M-V": 25.9, "PBE0-D3(BJ)": 27.7, "r²SCAN-D4": 15.5, "LC-ωPBE-D3(BJ)": 33.6, "CCSD(T)": 31.4, "ωB97M-V in C-PCM": 20.5}, "energy_without_thermal_terms_by_ωB97M-V_kJ_per_mol": -50.5, "centre": "Si2", "centre's_charge": 1.61, "centre's_neighbours": [{"atoms": "Si2–N4", "group": "NH₂(Si), which leaves", "length_ang": 2.437, "bond_order": 0.19, "charge": -0.98, "hydrogen_bonds_accepted": 0}, {"atoms": "Si2–O1", "group": "OH", "length_ang": 1.654, "bond_order": 0.74, "charge": -0.94, "hydrogen_bonds_accepted": 0, "angle_from_the_leaving_atom": 80}, {"atoms": "Si2–O3", "group": "OH", "length_ang": 1.654, "bond_order": 0.73, "charge": -0.93, "hydrogen_bonds_accepted": 0, "angle_from_the_leaving_atom": 81}, {"atoms": "Si2–O6", "group": "O(O)", "length_ang": 1.708, "bond_order": 0.67, "charge": -0.62, "hydrogen_bonds_accepted": 0, "angle_from_the_leaving_atom": 170}, {"atoms": "Si2–H12", "group": "H", "length_ang": 1.472, "bond_order": 0.82, "charge": -0.23, "angle_from_the_leaving_atom": 77}]}, {"point": "the products' complex", "molecules": "SiH₃O₄⁻ + SiH₅N + 3 H₂O", "free_energy_at_25_C_kJ_per_mol": {"ωB97M-V": -13.3, "PBE0-D3(BJ)": -16.4, "r²SCAN-D4": -23.5, "LC-ωPBE-D3(BJ)": -7.3, "CCSD(T)": -11.9, "ωB97M-V in C-PCM": -17.9}, "energy_without_thermal_terms_by_ωB97M-V_kJ_per_mol": -84.1, "centre": "Si2", "centre's_charge": 1.62, "centre's_neighbours": [{"atoms": "Si2–N4", "group": "NH₂(Si), which leaves", "length_ang": 3.8, "bond_order": 0, "charge": -1.01, "hydrogen_bonds_accepted": 1}, {"atoms": "Si2–O1", "group": "O", "length_ang": 1.592, "bond_order": 0.94, "charge": -1.05, "hydrogen_bonds_accepted": 3}, {"atoms": "Si2–O3", "group": "OH", "length_ang": 1.642, "bond_order": 0.76, "charge": -0.95, "hydrogen_bonds_accepted": 0}, {"atoms": "Si2–O6", "group": "O(O)", "length_ang": 1.708, "bond_order": 0.63, "charge": -0.58, "hydrogen_bonds_accepted": 0}, {"atoms": "Si2–H12", "group": "H", "length_ang": 1.483, "bond_order": 0.82, "charge": -0.24}], "imaginary_modes_counted_as_real_per_cm": ["5i"]}], "barrier": {"at_25_C_kJ_per_mol": {"ωB97M-V": 38.7, "PBE0-D3(BJ)": 39.9, "r²SCAN-D4": 34.9, "LC-ωPBE-D3(BJ)": 39.4, "CCSD(T)": 39.7, "ωB97M-V in C-PCM": 39.6}, "range_over_the_methods_kJ_per_mol": 5.0, "that_range_as_percent_of_ωB97M-V's_barrier": 13, "by_ωB97M-V_it_runs": "from the separate reactants to saddle 2", "its_parts_by_ωB97M-V_kJ_per_mol": {"energy_in_a_vacuum": -100.2, "the_continuum": 63.5, "zero_point_energy": 11.6, "thermal_enthalpy": -7.5, "minus_T_times_entropy": 71.3}, "the_same_rise_by_the_structures'_B3LYP-D4_kJ_per_mol": 48.7}, "rates": [{"celsius": 25, "barrier_by_ωB97M-V_kJ_per_mol": 38.7, "log10_of_the_rate_per_second_with_1_mol_per_L_of_etchant": {"ωB97M-V": 6.0, "PBE0-D3(BJ)": 5.8, "r²SCAN-D4": 6.7, "LC-ωPBE-D3(BJ)": 5.9, "CCSD(T)": 5.8, "ωB97M-V in C-PCM": 5.8}, "log10_of_the_dilute_rate_constant_from_the_separate_reactants_by_ωB97M-V_L_per_mol_s": 6.0}, {"celsius": 80, "barrier_by_ωB97M-V_kJ_per_mol": 51.3, "log10_of_the_rate_per_second_with_1_mol_per_L_of_etchant": {"ωB97M-V": 5.3, "PBE0-D3(BJ)": 5.7, "r²SCAN-D4": 6.8, "LC-ωPBE-D3(BJ)": 5.2, "CCSD(T)": 5.1, "ωB97M-V in C-PCM": 5.6}}], "net_reaction": {"about": "That bond's reaction with the neutral reagent, between separate molecules in the continuum with no explicit water, each at 1 mol/L but for water, which is pure. Against eight measured equilibria, ωB97M-V's net reactions are 28 kJ/mol (109%) too favourable for the four in which HF replaces a borate's OH, and 6 (47%) off on average for the rest.", "smiles": "OO + O[SiH](O)N[SiH3] >> N[SiH3] + OO[SiH](O)O", "free_energy_at_25_C_kJ_per_mol": {"ωB97M-V": -13.8, "PBE0-D3(BJ)": -10.0, "r²SCAN-D4": -17.9, "LC-ωPBE-D3(BJ)": -8.0, "CCSD(T)": -13.3, "ωB97M-V in C-PCM": -18.2}, "energy_without_thermal_terms_by_ωB97M-V_kJ_per_mol": -9.8}, "other_saddles_or_held_points": {"about": "These are the structures' own B3LYP-D4 energies, with no thermal terms, above the reactants' complex. None is on the paths above.", "list": [{"between": ["the products' complex", "an adduct"], "is_a_saddle": true, "energy_kJ_per_mol": 30.8, "changing_bonds_ang": ["Si–N 2.31"]}, {"between": ["the products' complex", "an adduct"], "is_a_saddle": true, "energy_kJ_per_mol": 53.3, "changing_bonds_ang": ["Si–N 2.37"]}, {"between": ["the reactants' complex", "an adduct"], "is_a_saddle": true, "energy_kJ_per_mol": 66.9, "changing_bonds_ang": ["Si–O 2.07", "O–H 1.38", "O–H 1.09"]}, {"between": ["an adduct", "an adduct"], "is_a_saddle": true, "energy_kJ_per_mol": 67.4, "changing_bonds_ang": ["N–H 1.25", "O–H 1.04", "O–H 1.27", "O–H 1.49"]}, {"between": ["an adduct", "an adduct"], "is_a_saddle": true, "energy_kJ_per_mol": 68.5, "changing_bonds_ang": ["Si–O 2.52"]}, {"between": ["the products' complex", "intermediate 1"], "is_a_saddle": true, "energy_kJ_per_mol": 69.0, "changing_bonds_ang": ["Si–N 1.96", "N–H 1.20", "O–H 1.33", "O–H 1.65"]}]}, "starts_in_the_search": 9913, "series": ["Si(OH)₂R–NHSiH₃, in which what changes is the group R on the centre", "SiH(OH)₂–NHSiH₃ with each etchant"], "structures_ang": {"the separate cluster": ["O 0.982 -0.563 -2.240", "Si -0.048 -0.750 -0.965", "O -1.412 0.172 -1.075", "N 0.648 -0.229 0.505", "Si -0.038 0.747 1.766", "H 1.426 0.293 -2.352", "H -0.391 -2.183 -1.034", "H -2.083 -0.057 -1.736", "H 1.610 -0.528 0.670", "H -1.376 0.244 2.165", "H -0.198 2.170 1.367", "H 0.881 0.684 2.928"], "the reactants' complex": ["O -1.276 -0.562 -0.238", "Si -0.027 -1.028 -1.135", "O 1.112 -1.826 -0.219", "N 0.851 0.275 -1.867", "Si 2.433 0.843 -1.480", "O -1.116 -1.263 2.256", "O 0.323 -1.287 2.397", "O -1.155 1.923 0.641", "O 0.787 1.346 2.446", "O -3.783 -1.059 -0.946", "H 0.552 -0.314 2.478", "H -0.468 -1.963 -2.205", "H 0.965 -1.736 0.750", "H 0.343 0.834 -2.554", "H 2.694 2.059 -2.292", "H 2.585 1.204 -0.043", "H 3.493 -0.156 -1.780", "H 0.108 1.633 1.778", "H -1.217 0.997 0.249", "H -0.845 2.484 -0.085", "H -1.234 -1.013 1.273", "H 1.640 1.504 2.013", "H -3.935 -1.995 -0.750", "H -2.828 -0.897 -0.688"], "saddle 1": ["O -1.144 1.517 -0.961", "Si -1.203 -0.130 -1.168", "O -2.331 -0.152 -2.417", "N -1.931 -1.050 0.089", "Si -1.308 -1.555 1.619", "O 0.520 0.030 0.592", "O 0.353 1.321 1.253", "O 2.536 0.708 -1.038", "O 2.499 -1.001 2.071", "O 1.032 2.535 -2.530", "H -0.684 1.760 -0.125", "H 0.007 -0.725 -1.764", "H -2.426 -0.994 -2.885", "H -2.884 -1.358 -0.110", "H -1.088 -0.476 2.623", "H -2.406 -2.387 2.202", "H -0.121 -2.442 1.565", "H -0.175 1.093 2.042", "H 3.211 1.090 -0.458", "H 1.792 0.436 -0.426", "H 1.739 -0.660 1.520", "H 2.168 -1.820 2.467", "H 1.665 1.950 -2.055", "H 0.180 2.307 -2.106"], "intermediate 1": ["O -1.365 -0.271 -1.584", "Si -0.979 0.754 -0.200", "O -1.576 2.136 -0.970", "N 0.723 0.338 -0.388", "Si 1.467 -0.041 -1.911", "O -0.649 1.657 1.383", "O 0.351 2.722 1.291", "O 0.814 -2.073 1.160", "O 0.332 -0.129 3.249", "O -1.161 -2.917 -0.786", "H -2.238 -0.108 -1.967", "H -1.879 0.003 0.727", "H -1.553 2.933 -0.422", "H 1.345 0.842 0.244", "H 1.059 0.848 -3.030", "H 1.233 -1.444 -2.329", "H 2.934 0.131 -1.721", "H -0.180 3.515 1.479", "H 0.856 -1.263 0.587", "H 1.698 -2.466 1.109", "H 0.545 -0.892 2.675", "H -0.022 0.539 2.613", "H -0.485 -2.819 -0.086", "H -1.270 -1.994 -1.122"], "saddle 2": ["O 0.693 1.064 -2.001", "Si -0.675 0.457 -1.179", "O -1.901 1.536 -0.735", "N 0.200 0.796 0.471", "Si -0.386 1.935 1.666", "O -0.781 -1.221 -0.734", "O -0.254 -1.575 0.592", "O -2.528 -1.610 2.075", "O 3.140 -0.177 -1.314", "O 2.172 -2.505 -0.082", "H 0.611 0.969 -2.961", "H -1.365 -0.005 -2.457", "H -2.644 1.547 -1.355", "H 1.207 0.914 0.327", "H 0.594 1.959 2.784", "H -1.689 1.476 2.197", "H -0.509 3.320 1.150", "H 0.078 -0.431 0.823", "H 2.819 -1.008 -0.895", "H -1.691 -1.615 1.540", "H 1.252 -2.225 0.182", "H 2.319 0.283 -1.591", "H 2.044 -3.211 -0.733", "H -2.707 -0.671 2.231"], "intermediate 2": ["O -0.581 -1.209 1.356", "Si -0.136 -0.717 -0.172", "O -1.152 0.376 -0.913", "N -1.617 -2.138 -0.805", "Si -2.042 -2.046 -2.532", "O 1.227 0.293 0.187", "O 0.948 1.450 1.057", "O -0.178 2.973 -0.686", "O 0.800 0.217 3.312", "O 3.316 2.578 1.210", "H -0.071 -0.803 2.095", "H 0.761 -1.569 -0.990", "H -0.826 1.305 -0.948", "H -2.438 -1.991 -0.208", "H -2.495 -3.377 -3.004", "H -0.838 -1.648 -3.291", "H -3.132 -1.063 -2.690", "H -1.248 -3.058 -0.542", "H 0.492 3.215 -1.343", "H 0.325 2.465 0.040", "H 0.920 0.786 2.474", "H 1.680 -0.132 3.516", "H 2.414 2.127 1.160", "H 3.871 1.967 1.717"], "saddle 3": ["O -0.649 -1.184 1.286", "Si -0.046 -0.633 -0.152", "O -1.036 0.426 -0.948", "N -1.716 -2.204 -0.978", "Si -1.996 -2.076 -2.705", "O 1.311 0.306 0.288", "O 1.000 1.455 1.158", "O -0.089 2.993 -0.613", "O 0.564 0.174 3.360", "O 3.370 2.576 1.416", "H -0.216 -0.808 2.091", "H 0.756 -1.567 -0.961", "H -0.728 1.365 -0.951", "H -2.543 -2.014 -0.408", "H -2.547 -3.331 -3.281", "H -0.706 -1.791 -3.377", "H -2.958 -0.977 -2.937", "H -1.341 -3.104 -0.670", "H 0.597 3.262 -1.242", "H 0.399 2.490 0.122", "H 0.802 0.757 2.562", "H 1.402 -0.206 3.663", "H 2.471 2.128 1.329", "H 3.900 1.964 1.948"], "the products' complex": ["O 0.732 -1.058 -0.111", "Si 0.597 -0.676 -1.650", "O -0.353 0.628 -1.954", "N -1.203 2.110 0.204", "Si 0.047 3.237 0.648", "O -0.014 -1.981 -2.568", "O -1.302 -2.436 -2.058", "O -0.126 -3.565 0.121", "O -1.070 -0.487 1.768", "O 2.756 -0.190 1.383", "H -2.114 2.517 -0.015", "H 1.882 -0.509 -2.372", "H -0.684 1.176 -1.180", "H -1.339 1.320 0.850", "H -0.190 3.955 1.930", "H 0.162 4.244 -0.435", "H 1.314 2.477 0.771", "H -1.022 -2.998 -1.285", "H -0.702 -3.630 0.897", "H 0.274 -2.647 0.165", "H -0.416 -0.708 1.044", "H -1.844 -1.035 1.577", "H 2.001 -0.508 0.810", "H 2.613 0.765 1.460"]}, "run_times": ["search by a learned potential (OrbMol-v2) plus a model of solvation (24 atoms): 846 s on 32 vCPUs (AMD EPYC).", "convergence of saddles, with the descents to their ends, by B3LYP-D4 in C-PCM water, in PySCF, 10 runs (24 atoms): 333 to 984 s each on 8 vCPUs (AMD EPYC, Intel Xeon).", "relaxation of the lowest candidates by B3LYP-D4 in C-PCM water, in PySCF, 4 runs (24 atoms): 343 to 520 s each on 8 vCPUs (AMD EPYC).", "vibrations by B3LYP-D4 in C-PCM water, in PySCF, 7 runs (24 atoms): 531 to 770 s each on 16 vCPUs (AMD EPYC, Intel Xeon).", "def2-TZVPD single points in PySCF, in four functionals in SMD water, and in ωB97M-V also in C-PCM and a vacuum, 19 runs (4 to 24 atoms): 22 to 1,414 s each on 4 vCPUs (AMD EPYC, Intel Xeon).", "search by a learned potential (OrbMol-v2) plus a model of solvation, 2 runs (12 atoms): 86 to 329 s each on 16 vCPUs (AMD EPYC).", "relaxation of the lowest candidates by B3LYP-D4 in C-PCM water, in PySCF, 5 runs (4 to 12 atoms): 19 to 139 s each on 4 vCPUs (AMD EPYC).", "vibrations by B3LYP-D4 in C-PCM water, in PySCF, 5 runs (4 to 12 atoms): 13 to 187 s each on 4 vCPUs (AMD EPYC).", "search by a learned potential (OrbMol-v2) plus a model of solvation, 3 runs (4 to 9 atoms): 22 to 174 s each on 4 vCPUs (AMD EPYC)."]}